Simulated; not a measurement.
{"formula": "La2MgTiO6", "space_group": "P2_1/c", "property": "each d shell's own U and V, and the gap and moments with them", "method": {"name": "linear response for U and V, starting from the crystal as relaxed in r²SCAN", "program": "dft", "settings": {"element": "Ti"}, "run_in": "PBEsol+U+V", "as_run": ["The DFT code calculated U and V by linear response in PBEsol, without spin and with no atom moved, and repeated that until they were self-consistent."], "by_quantity": ["band gap: PBEsol with its own U and V"], "in_general": "U, the repulsion within a d shell, and V, that with the ligands' p shells, come from their occupations' response to shifted levels, self-consistently in PBEsol, on the ground state's structure and magnetic order. A U belongs to its functional and orbitals, here the 2+ ions'. Gaps missed measured ones by 0.7 eV on average. A 3d oxide's valence top can be falsely O p, as in LiCoO₂. The DFT code calculates the states, their responses and each U and V. Our own scripts take means, gaps and orbitals' shares from its outputs, and the middle of any V that it gives only as a range.", "caveats": ["U and V are calculated, but the orbitals on which they act were chosen here partly for giving gaps nearer to some measured ones, perhaps including this crystal's."]}, "notes": ["The DFT code calculated U and V by linear response in PBEsol, without spin and with no atom moved, and repeated that until they were self-consistent."], "structure": {"cell": {"a": 5.558, "b": 5.588, "c": 9.624, "beta": 125.19}, "sites": [["La", "4e", 0.2562, 0.0323, 0.7495], ["Mg", "2a", 0, 0, 0], ["Ti", "2d", 0.5, 0, 0.5], ["O", "4e", 0.1795, 0.0172, 0.257], ["O", "4e", 0.2632, 0.7084, 0.0403], ["O", "4e", 0.3342, 0.221, 0.042]], "relaxed_in": "r²SCAN", "starting_structure": "a measured one from the Crystallography Open Database"}, "values": {"mean_U_by_linear_response_in_eV": 5.73, "mean_V_to_the_ligands_by_linear_response_in_eV": 0.91, "band_gap_by_PBEsol+U+V_in_eV": 4.08, "largest_moment_of_an_atom_by_PBEsol+U+V_in_μB": 0, "d_share_of_the_valence-band_top_by_PBEsol+U+V_in_%": 1}, "notes_on_the_results": {"notes": ["U: Ti 5.73 eV. V: Ti–O 0.91 eV at 1.96 Å.", "Raising the d levels of one Ti atom drives electrons out of its shell at 0.327 per eV with the potential held, and at 0.120 once the other electrons have responded. U is roughly the difference of those two rates' reciprocals.", "Occupations of the natural d orbitals, out of 1: Ti, 1.95 electrons, 0.29 × 2, 0.13 × 3 of each spin.", "Band gap: U and V give 4.08 eV, the same U alone gives 3.83 eV, and plain PBEsol gives 3.21 eV.", "Within 0.3 eV of the k-mesh's band edges, the valence band is 92% O p, and the conduction band 46% Ti d, 5% O p and 49% other orbitals. Here d is counted on the 2+ ions' orbitals, and the other orbitals are all the rest, such as s bands and the other cations' empty shells."]}, "run_times": {"this_calculation": ["PBEsol+U+V self-consistent Hubbard parameters by DFPT with ground states and bands (20 atoms, 2×2×2 k-mesh, 8-point q-mesh): 4.5 min on 16 vCPUs (AMD EPYC)."]}}